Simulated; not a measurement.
{"property": "hyperfine couplings of a paramagnetic defect, as ESR and ENDOR would see them", "host": "monoclinic ZrO₂", "formula": "ZrO2", "defect": "Ge on a site of Zr next to Hf on a site of Zr", "symbol": "Ge_Zr–Hf_Zr", "charge": -1, "spin_S": "1/2", "method": "Every coupling is calculated by DFT, and not measured, in the plane-wave PAW program VASP 6.6.1 (a patched build), with the tensors as in Szász, Hornos, Marsman and Gali (Phys. Rev. B 88, 075202). Each is under its method's name: the screened hybrid HSE06; DD-PBE0, an unscreened hybrid with a share of 1/ε∞ = 0.206 of exact exchange (with ε∞ from r²SCAN in our DFT code); the meta-GGA r²SCAN; or the GGA PBEsol. With less exact exchange a trapped carrier tends to spread further. The cell has 144 sites, on r²SCAN's lattice from our DFT code, with the Γ point alone, a cutoff of 400 eV and the PAW files Ge_d_GW, Hf_sv, O and Zr_sv_GW. The starting structure and the spin came from an earlier search over sites, shapes and spins, in r²SCAN and HSE06 in our DFT code. HSE06 relaxed it at that spin, aiming at forces under 0.05 eV/Å. Each method was then made self-consistent at that one structure and spin, from HSE06's orbitals. The contact term includes VASP's perturbative term for the core's polarisation at O, which VASP finds with a GGA's potential in every method. It leaves out the frozen core's polarisation at Ge, Hf and Zr. No quadrupole coupling is given for Hf, as the field gradient there depends too much on the PAW file or on spin–orbit coupling. The calculation is scalar-relativistic, with no spin–orbit coupling, and so has no g shift and no orbital term. It has no vibrations either. Nuclear spins, moments and abundances are from EasySpin's table, after Stone (IAEA INDC(NDS)-0658 and 0650).", "lab_check": "For nuclei other than transition-metal guests' own, the method passed its check against 73 measured couplings of 45 centres: HSE06's median error in a coupling's size was 7%, with 65 within 30%. DD-PBE0's was 7%, r²SCAN's 10% and PBEsol's 19%. HSE06's median error in 16 measured quadrupole couplings' sizes was 8%, and 58 of 71 centres had the point group of their source's model. Signs weren't checked, and many of the measured values were read from abstracts or from others' tables. Another 8 measured centres have no finished calculation.", "known_error": "In tests in HSE06 on a few centres, the largest coupling of the atom with the most spin changed by up to 7% in a cell twice as large (5 centres, in SiC, AlN, Si₃N₄ and HfO₂), by up to 3% with a higher cutoff and finer grids (9 centres), and by under 1% when relaxed further (10). In the first two of those tests, weaker couplings changed by up to 11% and 6%. All of those were at the Γ point. For five more centres in smaller cells of InGaZnO₄, In₂O₃ and ZnO, three of them at a mean-value point, the higher cutoff and finer grids changed none by over 4%. In narrower gaps the spin reaches further, and the errors are larger: for Se⁺ in Si, in PBEsol, 512 sites on a mesh changed the nearest Si's coupling by about 20%, and a weaker one by over a factor of two. Each PAW file was tested on a few small radicals or free ions, against all-electron X2C in PySCF in the same functional, with the coupling's operator by our own code. Each isotope below has VASP's error in a for the worst test with s-like spin, and for the worst with pure p or d spin, whose a comes from polarisation alone, where there was such a test. Those errors are percentages of the all-electron HSE06 value, and a positive one lies on the side away from zero. With p or d spin, much of r²SCAN's and PBEsol's difference from HSE06 in a is this error in the core's treatment, so b and the atoms' spins compare the functionals more fairly. The field gradients weren't tested in that way. Quadrupole couplings of B, Zn, Ga, Ge and In may be somewhat off. Searching 61 defects again, with three times the random moves, found a lower state at 7 of their 183 stable charges (4%).", "definitions": "Couplings are for H = S·A·I, with the state's whole spin S, and include the sign of the isotope's magnetic moment. The isotropic part a is the contact term. The axial part b is half of the dipolar principal value of largest size, so an axial tensor has a + 2b along its axis and a − b across it. At g = 2, 28.0 MHz splits a line by 1 mT. Vzz is the electric field gradient's principal value of largest size, and η is |Vxx − Vyy|/|Vzz|. In the methods other than HSE06, b and Vzz are from the principal values whose axes lie nearest to HSE06's. An atom's spin is the net spin, in electrons, of all the space that is nearer to it than to any other atom, so a vacancy's is shared among its neighbours. The parts by angular momentum are those within its PAW sphere, which misses much of a diffuse orbital and can take in some of a neighbour's. Places are in Å from the defect's middle. They and the axes are in the Cartesian frame of the primitive cell below. A small v is a vacancy.", "notes": ["In the search this charge was never the lowest, at any Fermi level in the gap, so it would be seen only out of equilibrium, as after light or irradiation.", "A small a of Zr is rough, and wasn't used in finding the point group. The couplings were calculated with VASP's fine grid doubled. "], "structure_in_HSE06": {"in_words": "One Ge lies 0.40 Å from a 7-fold site of Zr, with 3 O at 1.84 to 1.87 Å. One Hf lies on a 7-fold site of Zr, with 7 O at 2.04 to 2.27 Å. Those two atoms are 3.06 Å apart.", "atoms_as_element_x_y_z_spin": ["Ge 1.09 -0.27 1.04 0.49", "Hf -1.09 0.27 -1.04 0.00", "O -0.34 0.87 0.89 0.08", "O 0.27 -1.66 1.92 0.08", "O 0.64 -0.87 -0.67 0.06", "O 0.15 1.73 -1.73 0.00", "O -1.71 -1.22 -2.40 0.00", "O -2.60 1.38 -0.04 0.01", "O -2.17 1.30 -2.65 0.00", "O -2.14 -1.31 0.21 0.00", "O 3.08 -1.39 0.12 0.06", "O 2.63 1.46 -0.08 0.04", "O 2.17 1.38 2.71 0.07", "O 2.69 -1.36 2.99 0.03"]}, "spin_on_all_atoms_by_element": {"HSE06": {"Ge": 0.49, "Hf": 0.0, "O": 0.46, "Zr": 0.05}, "DD-PBE0": {"Ge": 0.48, "Hf": 0.0, "O": 0.47, "Zr": 0.05}, "r²SCAN": {"Ge": 0.48, "Hf": 0.0, "O": 0.46, "Zr": 0.06}, "PBEsol": {"Ge": 0.43, "Hf": 0.0, "O": 0.49, "Zr": 0.08}}, "isotopes": {"⁷³Ge": {"I": "9/2", "γ/2π_MHz/T": -1.49, "Q_barn": -0.19, "natural_abundance_percent": 7.73, "tests_on_radicals": {"with s-like spin": {"all_electron_a_in_HSE06_MHz": -209, "VASP's_error_percent": {"HSE06": -3, "r²SCAN": -4, "PBEsol": 0}}, "with pure p spin": {"all_electron_a_in_HSE06_MHz": -60.2, "VASP's_error_percent": {"HSE06": -12, "r²SCAN": -18, "PBEsol": 1}}, "VASP's_error_in_b_in_HSE06_percent": -1}}, "¹⁷⁷Hf": {"I": "7/2", "γ/2π_MHz/T": 1.728, "Q_barn": 3.37, "natural_abundance_percent": 18.6, "tests_on_radicals": {"with pure d spin": "none", "with s-like spin": {"all_electron_a_in_HSE06_MHz": 511, "VASP's_error_percent": {"HSE06": 10, "r²SCAN": 10, "PBEsol": 12}}, "VASP's_error_in_b_in_HSE06_percent": -7}}, "¹⁷O": {"I": "5/2", "γ/2π_MHz/T": -5.774, "Q_barn": -0.0256, "natural_abundance_percent": 0.038, "tests_on_radicals": {"with s-like spin": {"all_electron_a_in_HSE06_MHz": -275, "VASP's_error_percent": {"HSE06": 3, "r²SCAN": 15, "PBEsol": 6}}, "with pure p spin": {"all_electron_a_in_HSE06_MHz": -58.8, "VASP's_error_percent": {"HSE06": 5, "r²SCAN": 69, "PBEsol": 19}}, "VASP's_error_in_b_in_HSE06_percent": 2}}, "⁹¹Zr": {"I": "5/2", "γ/2π_MHz/T": -3.975, "Q_barn": -0.176, "natural_abundance_percent": 11.22, "tests_on_radicals": {"with pure d spin": {"all_electron_a_in_HSE06_MHz": 241, "VASP's_error_percent": {"HSE06": 16, "r²SCAN": 58}}, "with s-like spin": {"all_electron_a_in_HSE06_MHz": -255, "VASP's_error_percent": {"HSE06": -12, "r²SCAN": -9, "PBEsol": -10}}, "VASP's_error_in_b_in_HSE06_percent": 0}}}, "about_the_shells": "No symmetry was imposed on the runs. The approximate point group has those of the crystal's operations that keep the nearby atoms within 0.07 Å (0.2 Å in a flexible network, if its bonds match), and the main spins and their couplings within 15%, in HSE06 or on a mesh if one was run. Spins and tensors are averaged over it, since the supercell and its k-point often have less symmetry than the defect. Where they split like nuclei by more than that, the group found is too low. A shell is the nuclei of one element that lie about as far from the defect's middle and whose principal values match within about 5% of the largest, by symmetry or by chance. Its values are their mean, and its place, neighbours and axis are those of one of them. Only the defect's own atoms, those with the most spin and the most strongly coupled are given, and none that lies nearly as close to the defect's image in the next cell. The values are for one frozen structure, whose spin can be gathered on fewer atoms than ESR finds. A real centre that hops or tunnels between like distortions shows their average, and one on another of the host's sites may differ.", "approximate_point_group": "C1", "shells": [{"nucleus": "⁷³Ge", "count": 1, "role": "the defect's own and the one with the most spin in HSE06", "place_Å": "1.09 -0.27 1.04", "neighbours": "3 O at 1.84 to 1.87 Å", "spin_on_each_atom": {"HSE06": 0.491, "DD-PBE0": 0.48, "r²SCAN": 0.477, "PBEsol": 0.427}, "spin_in_its_sphere_in_HSE06": {"s": 0.298, "p": 0.142, "d": -0.001}, "isotropic_a_MHz": {"HSE06": -1074, "DD-PBE0": -1059, "r²SCAN": -1032, "PBEsol": -950}, "axial_b_MHz": {"HSE06": -15.7, "DD-PBE0": -15.3, "r²SCAN": -15.2, "PBEsol": -12.9}, "principal_values_in_HSE06_MHz": [-1106, -1059, -1058], "axis_of_b_in_HSE06": "0.90 0.29 0.32", "quadrupole_coupling_eQVzz/h_MHz": {"HSE06": 31.7, "DD-PBE0": 30.4, "r²SCAN": 31.9, "PBEsol": 24.4}, "η_in_HSE06": 0.53}, {"nucleus": "¹⁷⁷Hf", "count": 1, "role": "the defect's own", "place_Å": "-1.09 0.27 -1.04", "from_the_nearest_atom_with_the_most_spin_Å": 3.06, "neighbours": "7 O at 2.04 to 2.27 Å", "spin_on_each_atom": {"HSE06": 0.001, "DD-PBE0": 0.001, "r²SCAN": 0.001, "PBEsol": 0.002}, "isotropic_a_MHz": {"HSE06": 2.35, "DD-PBE0": 2.73, "r²SCAN": 2.59, "PBEsol": 4.49}, "axial_b_MHz": {"HSE06": 0.4, "DD-PBE0": 0.41, "r²SCAN": 0.44, "PBEsol": 0.5}, "principal_values_in_HSE06_MHz": [3.15, 2.15, 1.77], "axis_of_b_in_HSE06": "0.97 -0.07 0.25"}, {"nucleus": "¹⁷O", "count": 1, "place_Å": "0.27 -1.66 1.92", "from_the_nearest_atom_with_the_most_spin_Å": 1.84, "neighbours": "1 Ge at 1.84 Å and 2 Zr at 2.10 to 2.18 Å", "spin_on_each_atom": {"HSE06": 0.079, "DD-PBE0": 0.08, "r²SCAN": 0.077, "PBEsol": 0.078}, "spin_in_its_sphere_in_HSE06": {"s": 0.008, "p": 0.063}, "isotropic_a_MHz": {"HSE06": -63.7, "DD-PBE0": -62.8, "r²SCAN": -63.1, "PBEsol": -57.2}, "core's_part_of_a_in_HSE06_MHz": 9.78, "axial_b_MHz": {"HSE06": -13.1, "DD-PBE0": -13.1, "r²SCAN": -12.8, "PBEsol": -12.1}, "principal_values_in_HSE06_MHz": [-89.9, -51.0, -50.4], "axis_of_b_in_HSE06": "0.62 0.74 -0.27", "quadrupole_coupling_eQVzz/h_MHz": {"HSE06": -4.66, "DD-PBE0": -4.63, "r²SCAN": -4.5, "PBEsol": -4.42}, "η_in_HSE06": 0.31}, {"nucleus": "¹⁷O", "count": 1, "place_Å": "-0.34 0.87 0.89", "from_the_nearest_atom_with_the_most_spin_Å": 1.84, "neighbours": "1 Ge at 1.84 Å, 1 Zr at 2.07 Å and 1 Hf at 2.15 Å", "spin_on_each_atom": {"HSE06": 0.077, "DD-PBE0": 0.077, "r²SCAN": 0.076, "PBEsol": 0.079}, "spin_in_its_sphere_in_HSE06": {"s": 0.006, "p": 0.064}, "isotropic_a_MHz": {"HSE06": -49.1, "DD-PBE0": -48.3, "r²SCAN": -49.2, "PBEsol": -43.4}, "core's_part_of_a_in_HSE06_MHz": 10.3, "axial_b_MHz": {"HSE06": -13.3, "DD-PBE0": -13.4, "r²SCAN": -13.3, "PBEsol": -12.8}, "principal_values_in_HSE06_MHz": [-75.7, -35.9, -35.8], "axis_of_b_in_HSE06": "0.93 -0.24 0.30", "quadrupole_coupling_eQVzz/h_MHz": {"HSE06": -3.87, "DD-PBE0": -3.83, "r²SCAN": -3.69, "PBEsol": -3.59}, "η_in_HSE06": 0.4}, {"nucleus": "¹⁷O", "count": 1, "place_Å": "2.17 1.38 2.71", "from_the_nearest_atom_with_the_most_spin_Å": 2.58, "neighbours": "3 Zr at 2.09 to 2.17 Å", "spin_on_each_atom": {"HSE06": 0.07, "DD-PBE0": 0.07, "r²SCAN": 0.071, "PBEsol": 0.072}, "spin_in_its_sphere_in_HSE06": {"s": 0.007, "p": 0.045}, "isotropic_a_MHz": {"HSE06": -56.3, "DD-PBE0": -55.0, "r²SCAN": -59.4, "PBEsol": -47.3}, "core's_part_of_a_in_HSE06_MHz": 6.74, "axial_b_MHz": {"HSE06": -9.0, "DD-PBE0": -9.1, "r²SCAN": -9.47, "PBEsol": -9.08}, "principal_values_in_HSE06_MHz": [-74.3, -47.4, -47.2], "axis_of_b_in_HSE06": "0.38 0.66 0.65", "quadrupole_coupling_eQVzz/h_MHz": {"HSE06": 0.46, "DD-PBE0": 0.48, "r²SCAN": 0.53, "PBEsol": 0.59}, "η_in_HSE06": 0.75}, {"nucleus": "¹⁷O", "count": 1, "place_Å": "3.08 -1.39 0.12", "from_the_nearest_atom_with_the_most_spin_Å": 2.46, "neighbours": "3 Zr at 2.10 to 2.21 Å", "spin_on_each_atom": {"HSE06": 0.059, "DD-PBE0": 0.06, "r²SCAN": 0.059, "PBEsol": 0.06}, "spin_in_its_sphere_in_HSE06": {"s": 0.004, "p": 0.038}, "isotropic_a_MHz": {"HSE06": -35.5, "DD-PBE0": -34.4, "r²SCAN": -37.7, "PBEsol": -27.9}, "core's_part_of_a_in_HSE06_MHz": 6.02, "axial_b_MHz": {"HSE06": -7.95, "DD-PBE0": -7.96, "r²SCAN": -8.05, "PBEsol": -7.43}, "principal_values_in_HSE06_MHz": [-51.4, -27.6, -27.6], "axis_of_b_in_HSE06": "0.60 -0.54 -0.59", "quadrupole_coupling_eQVzz/h_MHz": {"HSE06": -0.76, "DD-PBE0": -0.79, "r²SCAN": -0.91, "PBEsol": -0.95}, "η_in_HSE06": 0.74}, {"nucleus": "¹⁷O", "count": 1, "place_Å": "2.63 1.46 -0.08", "from_the_nearest_atom_with_the_most_spin_Å": 2.57, "neighbours": "3 Zr at 2.08 to 2.19 Å", "spin_on_each_atom": {"HSE06": 0.042, "DD-PBE0": 0.042, "r²SCAN": 0.041, "PBEsol": 0.042}, "spin_in_its_sphere_in_HSE06": {"s": 0.004, "p": 0.023}, "isotropic_a_MHz": {"HSE06": -32.7, "DD-PBE0": -31.9, "r²SCAN": -34.0, "PBEsol": -26.7}, "core's_part_of_a_in_HSE06_MHz": 3.37, "axial_b_MHz": {"HSE06": -4.89, "DD-PBE0": -4.9, "r²SCAN": -4.98, "PBEsol": -4.65}, "principal_values_in_HSE06_MHz": [-42.5, -27.9, -27.8], "axis_of_b_in_HSE06": "0.51 0.71 -0.48", "quadrupole_coupling_eQVzz/h_MHz": {"HSE06": -1.09, "DD-PBE0": -1.12, "r²SCAN": -1.22, "PBEsol": -1.27}, "η_in_HSE06": 0.14}, {"nucleus": "⁹¹Zr", "count": 1, "place_Å": "-1.46 -2.81 1.62", "from_the_nearest_atom_with_the_most_spin_Å": 3.65, "neighbours": "7 O at 2.04 to 2.28 Å", "spin_on_each_atom": {"HSE06": 0.011, "DD-PBE0": 0.011, "r²SCAN": 0.012, "PBEsol": 0.014}, "spin_in_its_sphere_in_HSE06": {"s": 0.002, "p": 0.001, "d": 0.009}, "isotropic_a_MHz": {"HSE06": -7.09, "DD-PBE0": -7.17, "r²SCAN": -6.5, "PBEsol": -6.33}, "axial_b_MHz": {"HSE06": -1.43, "DD-PBE0": -1.46, "r²SCAN": -1.39, "PBEsol": -1.56}, "principal_values_in_HSE06_MHz": [-9.96, -5.97, -5.35], "axis_of_b_in_HSE06": "0.83 0.50 0.24", "quadrupole_coupling_eQVzz/h_MHz": {"HSE06": -21.6, "DD-PBE0": -21.5, "r²SCAN": -21.4, "PBEsol": -21.0}, "η_in_HSE06": 0.36}], "agreement_between_methods": {"about": "Each is against HSE06. The overlap is 1 − Σ|s − s′|/Σ(|s| + |s′|) over all atoms, and is 1 where their spins are the same. The counts and the mean are over the shells above that have a principal value of 5 MHz or more in HSE06, and the mean is of the changes' sizes, in the principal value whose axis lies nearest to that of HSE06's largest. DD-PBE0 has nearly HSE06's share of exact exchange in this host, so their agreement is little test.", "DD-PBE0": {"overlap_of_the_atoms'_spins": 0.99, "shells_with_the_same_sign_of_a": "7 of 7", "same_strongest_shell": true, "mean_change_in_the_largest_principal_value_percent": 1}, "r²SCAN": {"overlap_of_the_atoms'_spins": 0.98, "shells_with_the_same_sign_of_a": "7 of 7", "same_strongest_shell": true, "mean_change_in_the_largest_principal_value_percent": 4}, "PBEsol": {"overlap_of_the_atoms'_spins": 0.93, "shells_with_the_same_sign_of_a": "7 of 7", "same_strongest_shell": true, "mean_change_in_the_largest_principal_value_percent": 11}}, "host_crystal": {"space_group": "P2_1/c", "primitive_cell_Å": ["5.1534 0.0000 -0.0098", "0.0000 5.2249 0.0000", "-0.8617 0.0000 5.2606"], "supercell_matrix": [[-1, -2, -1], [1, -2, 1], [-2, 1, 1]], "nearest_image_Å": 12.5}, "run_times": ["a rough start in PBEsol or PBEsol+U, an HSE06 relaxation, and the couplings in HSE06 and then in the three other methods, in VASP (144 atoms): 9,674 s on 16 vCPUs (AMD EPYC)."]}